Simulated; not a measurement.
{"formula": "Ag2HfAs2O6", "space_group": "C2/m", "property": "Seebeck coefficient against doping and temperature", "of": {"carriers": "holes"}, "method": {"name": "Boltzmann equation at a constant relaxation time, on HSE06's bands with spin–orbit coupling, as our own script fitted them to its levels and r²SCAN's", "program": "The DFT code and BoltzTraP2 26.3.1", "known_error": "In our only tests with gaps over 1 eV in r²SCAN, on three oxides and TiCoSb, whose gaps reach 2.2 eV, it fell short of all 14 measured coefficients, typically by a third."}, "notes": ["BoltzTraP2 interpolated the bands from 238 k-points that symmetry leaves distinct, and misses further points near the edges by about 1 meV.", "Each mass is that of one parabolic band with as many holes and the same conductivity or Seebeck coefficient.", "The values without an axis are for grains of all orientations side by side. In so low a symmetry the axes are the conductivity's principal ones, which are found anew at each doping and temperature.", "While one sign of carrier conducts, the coefficient depends on how the relaxation time changes with energy, and not on its length. The second set of values has scattering in proportion to the density of states, which in doped crystals missed measurements by more, nearly always falling short, and sometimes had the wrong sign.", "The highest power factor is sought among the dopings of 10¹⁷ to 10²¹ per cm³ that give the coefficient the carriers' own sign, and leave the Fermi level within 0.5 eV of the gap.", "Doping only moves the Fermi level in the static crystal's bands, which is crude at 10²¹ per cm³. Phonon drag and polarons are left out, and whether the crystal can be so doped or so heated isn't calculated.", "The remaining notes are on the crystal's structure and ground state.", "r²SCAN puts Cu's and Ag's filled d levels too high, so such a compound's gap is typically 0.8 to 1.5 eV too narrow, and can close."], "structure": {"cell": {"a": 8.854, "b": 5.564, "c": 7.805, "beta": 104.88}, "sites": [["Ag", "4i", 0.145, 0, 0.4461], ["Hf", "2a", 0, 0, 0], ["As", "4i", 0.2889, 0, 0.758], ["O", "4i", 0.206, 0, 0.9308], ["O", "8j", 0.0846, 0.2543, 0.2004]], "relaxed_in": "r²SCAN", "starting_structure": "a calculated one from the Alexandria database"}, "values": {"net_doping_per_cm3": [1e+18, 1e+19, 1e+20, 1e+21], "seebeck_coefficient_microvolt_per_K": {"300 K": [492, 297, 124, 37], "600 K": [588, 391, 204, 73], "900 K": [650, 452, 260, 104]}, "seebeck_coefficient_with_scattering_by_density_of_states_microvolt_per_K": {"300 K": [436, 243, 81, -17], "600 K": [526, 329, 143, 2], "900 K": [578, 380, 188, 29]}, "seebeck_coefficient_by_axis_microvolt_per_K": {"best conducting": {"300 K": [493, 298, 126, 36], "600 K": [590, 392, 205, 73], "900 K": [650, 452, 260, 105]}, "second": {"300 K": [490, 295, 123, 41], "600 K": [587, 390, 203, 79], "900 K": [650, 452, 261, 109]}, "third": {"300 K": [492, 297, 124, 32], "600 K": [588, 390, 203, 63], "900 K": [646, 449, 256, 93]}}, "conductivity_over_relaxation_time_1e18_per_ohm_m_s": {"300 K": [0.029, 0.29, 2.8, 19], "600 K": [0.026, 0.26, 2.5, 18], "900 K": [0.023, 0.22, 2.2, 16]}, "conductivity_over_relaxation_time_by_axis_1e18_per_ohm_m_s": {"best conducting": {"300 K": [0.045, 0.45, 4.3, 30], "600 K": [0.04, 0.4, 3.9, 28], "900 K": [0.035, 0.35, 3.3, 25]}, "second": {"300 K": [0.028, 0.28, 2.6, 18], "600 K": [0.025, 0.25, 2.4, 17], "900 K": [0.021, 0.21, 2.0, 15]}, "third": {"300 K": [0.015, 0.15, 1.4, 9.9], "600 K": [0.014, 0.14, 1.3, 8.8], "900 K": [0.012, 0.12, 1.1, 7.8]}}, "fermi_level_below_the_valence_band_top_eV": {"300 K": [-0.08, -0.02, 0.07, 0.28], "600 K": [-0.23, -0.1, 0.03, 0.26], "900 K": [-0.4, -0.22, -0.03, 0.23]}, "conductivity_mass_in_electron_masses": {"300 K": [0.96, 0.96, 1.0, 1.5], "600 K": [1.1, 1.1, 1.1, 1.6], "900 K": [1.3, 1.3, 1.3, 1.8]}, "seebeck_mass_in_electron_masses": {"300 K": [0.99, 0.99, 1.0, 1.2], "600 K": [1.0, 1.0, 1.1, 1.3], "900 K": [1.1, 1.1, 1.1, 1.3]}, "highest_power_factor_over_relaxation_time_1e10_W_per_m_K2_s": {"300 K": 4.3, "600 K": 12, "900 K": 19}, "doping_at_that_power_factor_per_cm3": {"300 K": 9e+19, "600 K": 3e+20, "900 K": 4e+20}, "seebeck_coefficient_at_that_power_factor_microvolt_per_K": {"300 K": 129, "600 K": 140, "900 K": 151}, "gap_of_these_bands_eV": 3.04}, "ground_state": {"method": "r²SCAN", "program": "dft", "energy_above_hull_meV_per_atom": 84, "magnetic_order": "none"}, "notes_on_the_results": {"notes": ["The bands are r²SCAN's, corrected by a fit to HSE06's own levels at 42 k-points. Near the edges the fit misses a point that is left out of it by about 2 meV, on average.", "The bands have a gap of 3.04 eV, against a gap of 2.27 eV in r²SCAN with spin–orbit coupling.", "Within 0.3 eV of their top, the valence bands have maxima at Γ (one valley)."]}, "run_times": {"this_property": ["r²SCAN+SOC single point with band energies, 6 runs (11 atoms, 48 k-points): from 16 s (bands at 13 k-points) to 39 s (bands at 76 k-points) on 16 vCPUs (Intel Xeon), summing to 2.5 min.", "Gaussian-process model of a hybrid's correction to the bands, 3 runs: 1 to 2 s each on 4 vCPUs (AMD EPYC), summing to 5 s.", "HSE06+SOC single point with band energies, 2 runs (11 atoms, 30 k-points, light settings): 2.2 min (bands at 18 k-points) and 2.5 min (bands at 12 k-points) on 16 vCPUs (Intel Xeon).", "BoltzTraP2, band interpolation and Boltzmann transport (11 atoms, 5 bands, 238 irreducible k-points): 4 s on 4 vCPUs (AMD EPYC).", "BoltzTraP2, band interpolation and search for valleys (11 atoms, 5 bands, 238 irreducible k-points): 4 s on 4 vCPUs (AMD EPYC).", "Together these used 1.9 vCPU-hours."]}}